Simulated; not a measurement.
{"formula": "Zr2Fe2Al", "space_group": "Cmmm", "property": "Bader charges", "method": {"name": "r²SCAN, with Bader's analysis of the density", "program": "our DFT code", "known_error": "In our tests on over 100 crystals, our DFT code's and VASP's mean charges of an element differed by 0.01 e in the median, and by about 0.3 e at most, in perchlorates, where our DFT code's match a calculation with all the electrons."}, "notes": ["A Bader charge is not an oxidation state: in a salt it's usually smaller, and in an alloy it also counts how the atoms share the space.", "Our own script averages the atoms' charges, and gives any maximum of the density on a bond between two like atoms of a non-metal or metalloid to those atoms.", "Electrons between the atoms, as in an electride, count as an atom's unless the density has a maximum there.", "The remaining notes are on the crystal's structure and ground state.", "r²SCAN puts the magnetic metals Cr, Fe and Co too low in energy beside many of their compounds, so one that has been made can seem unstable, most of all where that element is among its competing phases.", "r²SCAN can give a metal moments that are too large, or that the real one lacks, and can choose the wrong order."], "values": {"mean_charges_e": {"Zr": 1.26, "Fe": -1.09, "Al": -0.34}, "mean_basin_volumes_Å3": {"Zr": 15.6, "Fe": 17.4, "Al": 19.6}}, "structure": {"cell": {"a": 3.616, "b": 13.663, "c": 3.463}, "sites": [["Zr", "4i", 0, 0.1269, 0], ["Fe", "4j", 0, 0.3041, 0.5], ["Al", "2c", 0.5, 0, 0.5]], "relaxed_in": "r²SCAN", "starting_structure": "a guess, made by putting other elements into a structure that a learned potential had relaxed, and scaling its cell"}, "ground_state": {"method": "r²SCAN", "program": "our DFT code", "energy_above_hull_meV_per_atom": 169, "magnetic_order": "ferromagnetic"}, "run_times": {"this_property": ["Our DFT code, r²SCAN single point with Bader charges (5 atoms, 1,024 k-points, spin-polarised): 1.9 min on 4 vCPUs (Intel Xeon)."]}}